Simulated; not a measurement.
{"material": "amorphous SiO₂/largely crystalline HfO₂ with an oxide layer of Yb", "family": "dipole layers between amorphous silica and largely crystalline hafnia", "design": {"dopant": "Yb", "codopant": null, "share": 50}, "added_cations_1e14_per_cm2": {"Yb": 7.26}, "method": "Learned potentials made this structure. NEP89 quenched the two films, and PET-MAD relaxed them, and then, with every mass set to 25 u, melted the middle of the stack at 5000 K, held it at 3200 K for 4.5 ps, cooled it to 1400 K in 9 ps and then to 100 K, and relaxed it. r²SCAN in VASP at 420 eV (PAW, Γ point, dipole correction) then relaxed it for up to 12 steps, towards 0.12 eV/Å. Atoms tagged 0 stayed where the potentials put them, and those tagged 2 moved as one body. A threshold shift is the vacuum step of a blank, which is the same stack with a layer of HfO₂, less this stack's. The learned potential is poor for open 4f shells, so it melted Lu in place of Yb, and only the DFT relaxation tells the two apart. There Yb is trivalent, with its 4f electrons held in the core, so their levels are left out of the gap. Our DFT code has no PAW file of Eu, Gd or Yb with 4f in the core, so VASP calculated these cells. The undoped ones are our DFT code's.", "check_against_measurements": "This method missed its check: for six elements, differences between mean shifts were 0.32 V off, where 0.25 was allowed and predicting no change gives 0.44. That supports a large change's direction, and not its size. The other quantities are unchecked. No measured shift was compared for Yb.", "limits": "There is no silicon channel, gate metal or fixed charge, and the layer was put at the interface by hand. The potentials have no explicit long-range electrostatics. PET-MAD's energies favour large dipoles more than r²SCAN's do, so it probably exaggerates differences between layers. The slab's free faces can set its gap. The melt's height is fixed by an assumed volume for each oxide, which the added thickness mostly repeats.", "note": "This is one small glass. Its step scatters from glass to glass by 0.6 to 1.2 V, depending on the layer, so only the mean of many is a prediction. A state's shares are of its weight inside VASP's PAW spheres, and another division would give other shares.", "zero_of_the_shifts": "The blank only adds HfO₂ to HfO₂, which should shift nothing, yet its vacuum step lies 0.26 ± 0.05 V from that of the stack with no layer, for an unknown cause. So the zero of these shifts is unsure by about that much, and those from the blank were mostly more negative than the measured ones.", "threshold_shift_of_all_cells_V": {"mean": -0.272, "standard_error": 0.088, "cells": 127, "mean_from_the_stack_with_no_layer": -0.004}, "r2SCAN": {"vacuum_step_hafnia_less_silica_eV": -1.31, "slab_gap_eV": 4.082, "highest_filled_state_shares": {"O": 0.91, "Si": 0.0, "Hf": 0.02, "Yb": 0.07}, "lowest_empty_state_shares": {"O": 0.16, "Si": 0.0, "Hf": 0.82, "Yb": 0.02}, "threshold_shift_V": -0.519, "largest_force_left_eV_per_angstrom": 0.129, "dopants": {"Yb": {"effective_coordination_number": 5.2, "oxygen_bond_angstrom": 2.201, "share_of_its_oxygens_on_Si": 0.71, "share_of_its_oxygens_on_Hf": 0.41}}, "Si_O_Si_bridges": 36, "oxygens_on_one_Si": 24, "O_O_bonds": 0}, "structure_from_the_learned_potentials": {"cell_angstrom": [10.5, 10.5, 29.0], "elements": "O O Si O O Si O O O O Si Si O Si O O Si Si Si O Si O O O Si Si O O O O Si Si O O O O Si O O O O O Si O Si Si O Si O O O O Si O O O O O O O O Si O Si Si Si O O Si O O O O O Hf O O O O O O Hf Hf Hf Hf O Hf Hf O O O O O O O Hf O Hf O O O O O O Hf O Hf Hf O O Hf O Hf O O O O O Hf Hf Hf O O Hf O O O Hf O O O Hf Hf O O Hf O O O O Hf Hf O O Yb O O O O O Yb Yb O Yb Yb O Yb O O O O Yb O Yb", "tags": "10011100110111100111001010010100011010000001010000110001011001111111010121122121211112211111222221211221122211222122111111112222111221221211222211111111111111111111", "positions_angstrom": [[1.643, 4.53, 9.391], [4.109, 6.675, 7.299], [1.584, 4.051, 7.822], [10.109, 7.305, 13.527], [8.398, 6.741, 15.241], [1.736, 4.044, 10.932], [2.352, 7.379, 5.546], [8.678, 5.124, 7.439], [4.366, 1.391, 10.243], [8.857, 3.414, 9.54], [1.629, 8.667, 6.266], [10.054, 6.788, 15.081], [8.444, 4.018, 17.359], [1.214, 9.356, 9.179], [3.011, 8.872, 12.366], [1.655, 8.47, 7.892], [7.398, 9.168, 8.355], [4.5, 7.312, 14.696], [6.72, 10.395, 14.869], [3.859, 1.974, 12.847], [3.836, 0.393, 6.124], [2.869, 3.189, 7.354], [3.444, 6.049, 14.553], [0.127, 3.354, 7.658], [0.718, 0.925, 14.988], [7.943, 5.652, 6.075], [7.91, 9.407, 5.255], [10.185, 9.772, 9.353], [6.96, 10.434, 7.435], [1.624, 8.389, 10.45], [5.672, 6.67, 7.719], [6.789, 10.482, 5.814], [5.194, 10.15, 5.574], [2.019, 0.271, 9.317], [3.927, 6.886, 10.757], [5.534, 3.272, 6.48], [9.079, 10.074, 10.519], [0.074, 8.82, 5.778], [6.182, 8.06, 8.414], [6.534, 6.389, 6.387], [7.602, 4.289, 5.203], [2.514, 9.981, 5.872], [3.943, 3.288, 6.125], [4.052, 9.36, 9.869], [9.007, 8.393, 5.981], [3.288, 8.314, 10.876], [3.984, 0.674, 7.729], [2.973, 6.073, 6.293], [8.116, 2.613, 7.106], [3.692, 1.853, 5.37], [0.554, 2.884, 11.043], [3.415, 3.707, 10.913], [9.042, 3.619, 7.954], [3.614, 4.779, 5.47], [7.008, 1.477, 5.17], [5.564, 7.766, 13.594], [8.846, 6.849, 5.428], [0.356, 4.145, 18.707], [8.558, 3.387, 12.086], [8.65, 8.45, 7.579], [5.913, 5.393, 8.687], [3.653, 0.32, 9.266], [9.129, 1.134, 10.891], [9.434, 2.719, 10.893], [4.379, 2.483, 11.427], [7.124, 4.052, 12.489], [9.325, 9.111, 11.769], [5.836, 3.288, 11.544], [7.038, 2.917, 5.94], [7.662, 9.679, 9.846], [1.665, 5.462, 7.044], [3.46, 8.551, 15.211], [0.551, 5.872, 23.824], [3.606, 3.695, 15.592], [2.087, 3.776, 19.753], [8.192, 7.613, 21.815], [5.471, 0.617, 22.01], [5.706, 0.358, 13.687], [8.236, 2.361, 23.77], [4.019, 9.238, 20.214], [0.546, 2.372, 23.829], [5.353, 9.268, 17.852], [3.085, 7.417, 19.707], [0.516, 6.192, 18.311], [3.904, 5.345, 16.643], [0.544, 9.374, 23.83], [6.944, 4.112, 23.397], [8.2, 7.498, 19.653], [5.366, 6.697, 15.975], [1.385, 8.142, 18.69], [5.659, 4.598, 17.442], [1.783, 5.862, 19.897], [8.192, 4.11, 21.812], [8.236, 9.358, 23.775], [5.471, 4.117, 22.007], [1.694, 7.623, 23.401], [0.221, 0.62, 22.013], [3.682, 0.694, 19.697], [2.941, 7.628, 21.814], [4.361, 2.546, 20.219], [2.076, 1.803, 19.148], [8.191, 0.609, 21.817], [5.471, 7.62, 22.009], [9.376, 2.283, 20.231], [5.496, 4.213, 19.383], [0.219, 7.622, 22.014], [4.356, 2.368, 22.296], [6.942, 7.613, 23.4], [8.64, 1.022, 17.875], [3.38, 4.01, 18.296], [1.692, 0.622, 23.404], [8.241, 5.857, 23.77], [9.607, 2.367, 22.298], [3.477, 10.413, 17.862], [5.795, 2.366, 23.824], [2.987, 9.374, 23.774], [0.184, 5.32, 15.259], [9.143, 6.891, 17.947], [8.739, 4.058, 19.454], [2.072, 8.707, 16.829], [8.506, 2.216, 16.412], [6.997, 2.831, 19.516], [3.938, 1.043, 15.538], [7.872, 0.848, 19.679], [2.942, 4.12, 21.811], [2.992, 5.872, 23.765], [2.989, 2.375, 23.773], [9.609, 5.866, 22.298], [6.679, 7.879, 18.418], [7.154, 5.478, 19.43], [4.416, 5.869, 20.156], [9.605, 9.369, 22.301], [6.94, 0.612, 23.401], [8.766, 9.41, 20.017], [5.798, 5.866, 23.821], [4.359, 5.869, 22.292], [9.553, 5.916, 20.202], [0.221, 4.117, 22.013], [6.033, 9.558, 16.079], [1.441, 2.396, 15.075], [1.696, 4.12, 23.399], [4.354, 9.37, 22.3], [5.794, 9.365, 23.828], [2.942, 0.626, 21.818], [5.174, 2.456, 14.588], [6.904, 1.425, 15.588], [5.915, 0.282, 19.105], [6.945, 5.577, 11.958], [6.765, 3.806, 14.017], [9.672, 1.311, 15.124], [1.83, 4.492, 14.304], [5.249, 5.353, 10.604], [1.213, 0.016, 13.726], [2.67, 1.938, 16.851], [7.757, 7.729, 13.382], [0.446, 7.876, 15.958], [0.738, 8.764, 12.61], [1.58, 4.905, 12.254], [1.329, 0.117, 16.315], [2.108, 6.122, 17.077], [7.937, 9.571, 14.274], [3.646, 10.34, 13.842], [3.865, 7.838, 17.87], [7.277, 6.047, 17.003]]}, "structure_after_r2SCAN": {"cell_angstrom": [10.5, 10.5, 29.0], "elements": "O O Si O O Si O O O O Si Si O Si O O Si Si Si O Si O O O Si Si O O O O Si Si O O O O Si O O O O O Si O Si Si O Si O O O O Si O O O O O O O O Si O Si Si Si O O Si O O O O O Hf O O O O O O Hf Hf Hf Hf O Hf Hf O O O O O O O Hf O Hf O O O O O O Hf O Hf Hf O O Hf O Hf O O O O O Hf Hf Hf O O Hf O O O Hf O O O Hf Hf O O Hf O O O O Hf Hf O O Yb O O O O O Yb Yb O Yb Yb O Yb O O O O Yb O Yb", "tags": "10011100110111100111001010010100011010000001010000110001011001111111010121122121211112211111222221211221122211222122111111112222111221221211222211111111111111111111", "positions_angstrom": [[1.718, 4.472, 9.413], [4.109, 6.675, 7.299], [1.584, 4.051, 7.822], [10.269, 7.051, 13.29], [8.613, 6.611, 15.062], [1.841, 3.922, 10.944], [2.352, 7.379, 5.546], [8.678, 5.124, 7.439], [4.561, 1.262, 10.193], [8.879, 3.371, 9.538], [1.629, 8.667, 6.266], [10.258, 6.577, 14.862], [8.857, 3.508, 17.212], [1.248, 9.356, 9.184], [3.134, 8.625, 12.317], [1.655, 8.47, 7.892], [7.398, 9.168, 8.355], [4.838, 7.038, 14.582], [7.004, 10.098, 14.735], [4.08, 1.706, 12.798], [3.836, 0.393, 6.124], [2.869, 3.189, 7.354], [3.81, 5.769, 14.47], [0.127, 3.354, 7.658], [1.038, 0.697, 14.915], [7.943, 5.652, 6.075], [7.91, 9.407, 5.255], [10.227, 9.8, 9.308], [6.96, 10.434, 7.435], [1.659, 8.343, 10.419], [5.672, 6.67, 7.719], [6.789, 10.482, 5.814], [5.194, 10.15, 5.574], [2.097, 0.239, 9.384], [3.904, 6.724, 10.588], [5.534, 3.272, 6.48], [9.136, 10.026, 10.506], [0.074, 8.82, 5.778], [6.182, 8.06, 8.414], [6.534, 6.389, 6.387], [7.602, 4.289, 5.203], [2.514, 9.981, 5.872], [3.943, 3.288, 6.125], [4.09, 9.252, 9.815], [9.007, 8.393, 5.981], [3.328, 8.17, 10.785], [3.984, 0.674, 7.729], [2.973, 6.073, 6.293], [8.116, 2.613, 7.106], [3.692, 1.853, 5.37], [0.618, 2.798, 10.991], [3.507, 3.511, 10.876], [9.042, 3.619, 7.954], [3.614, 4.779, 5.47], [7.008, 1.477, 5.17], [5.767, 7.624, 13.424], [8.846, 6.849, 5.428], [0.745, 3.471, 18.547], [8.672, 3.337, 12.082], [8.65, 8.45, 7.579], [5.913, 5.393, 8.687], [3.731, 0.242, 9.26], [9.153, 1.08, 10.903], [9.501, 2.656, 10.868], [4.516, 2.326, 11.402], [7.234, 3.978, 12.474], [9.462, 9.006, 11.692], [5.943, 3.191, 11.563], [7.038, 2.917, 5.94], [7.704, 9.637, 9.851], [1.665, 5.462, 7.044], [3.793, 8.252, 15.171], [0.944, 5.216, 23.588], [3.981, 3.373, 15.43], [2.503, 3.19, 19.572], [8.584, 6.958, 21.579], [5.864, -0.038, 21.774], [5.989, 0.086, 13.563], [8.628, 1.706, 23.534], [4.395, 8.576, 19.982], [0.938, 1.716, 23.593], [5.688, 8.551, 17.598], [3.425, 6.782, 19.488], [0.881, 5.501, 18.002], [4.332, 5.009, 16.509], [0.937, 8.719, 23.594], [7.336, 3.457, 23.161], [8.591, 6.85, 19.424], [5.798, 6.402, 15.784], [1.77, 7.445, 18.346], [6.06, 4.161, 17.222], [2.152, 5.236, 19.608], [8.584, 3.455, 21.576], [8.628, 8.703, 23.54], [5.863, 3.462, 21.771], [2.086, 6.968, 23.165], [0.614, -0.036, 21.777], [4.122, 0.05, 19.456], [3.334, 6.973, 21.578], [4.806, 1.895, 19.997], [2.554, 1.243, 18.927], [8.584, -0.046, 21.581], [5.863, 6.965, 21.773], [9.718, 1.625, 20.014], [5.898, 3.622, 19.143], [0.611, 6.967, 21.778], [4.748, 1.713, 22.06], [7.334, 6.958, 23.164], [8.992, 0.365, 17.67], [3.83, 3.48, 18.133], [2.084, -0.033, 23.168], [8.633, 5.202, 23.534], [9.999, 1.712, 22.062], [3.8, 9.658, 17.689], [6.187, 1.71, 23.588], [3.38, 8.718, 23.538], [0.237, 5.074, 15.125], [9.543, 6.304, 17.715], [9.115, 3.435, 19.288], [2.348, 8.461, 16.646], [8.833, 1.704, 16.34], [7.372, 2.198, 19.194], [4.252, 0.732, 15.463], [8.231, 0.192, 19.446], [3.335, 3.465, 21.575], [3.385, 5.217, 23.529], [3.382, 1.72, 23.537], [10.001, 5.211, 22.062], [7.086, 7.249, 18.174], [7.529, 4.862, 19.309], [4.77, 5.238, 19.96], [9.997, 8.714, 22.066], [7.333, -0.043, 23.165], [9.137, 8.764, 19.802], [6.191, 5.211, 23.585], [4.752, 5.214, 22.056], [9.944, 5.283, 19.974], [0.613, 3.462, 21.777], [6.347, 9.222, 15.936], [1.673, 2.195, 15.101], [2.089, 3.465, 23.163], [4.747, 8.714, 22.064], [6.186, 8.71, 23.592], [3.334, -0.029, 21.582], [5.481, 2.168, 14.47], [7.201, 1.118, 15.455], [6.257, -0.415, 18.852], [7.046, 5.493, 11.914], [6.907, 3.74, 14.012], [9.965, 0.968, 14.953], [2.072, 4.31, 14.432], [5.28, 5.236, 10.601], [1.582, -0.138, 13.635], [3.029, 1.728, 16.716], [7.985, 7.52, 13.169], [0.818, 7.617, 15.62], [0.876, 8.646, 12.572], [1.777, 4.691, 12.33], [1.634, -0.148, 16.223], [2.313, 5.167, 16.67], [8.238, 9.317, 14.133], [3.959, 10.03, 13.749], [4.217, 6.992, 17.65], [7.697, 5.545, 16.712]]}, "run_times": ["melt and quench of 2 cells with the learned potential PET-MAD, 64 runs (164 atoms): 2,050 to 5,884 s each on 4 vCPUs (AMD EPYC, Intel Xeon).", "r²SCAN relaxation in VASP, 128 runs (164 atoms): 921 to 14,231 s each on 16 vCPUs (AMD EPYC, Intel Xeon).", "HSE06 single point in VASP, 4 runs (164 atoms): 1,206 to 1,840 s each on 16 vCPUs (AMD EPYC)."]}